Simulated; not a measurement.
{"formula": "SrIn2S4", "space_group": "Fddd", "property": "band gap", "method": {"name": "HSE06, without phonons or spin–orbit coupling, but for the values that name the coupling", "program": "dft", "known_error": "In our tests on 150 semiconductors to which it gave 1 to 4 eV, HSE06 missed the measured gap by 0.3 eV on average, and was up to about 1 eV too narrow in ionic ones."}, "notes": ["HSE06's band edges were sought on its k-mesh, at points where the ground state's bands lie at or near their edges, and where its own levels pointed to a narrower gap. So a place that symmetry doesn't fix is usually taken from those bands, and is only rough.", "Coordinates of k are in the reciprocal axes of the conventional cell."], "structure": {"origin_choice": 2, "cell": {"a": 13.066, "b": 20.901, "c": 21.098}, "sites": [["Sr", "8a", 0.125, 0.125, 0.125], ["Sr", "8b", 0.125, 0.125, 0.625], ["Sr", "16f", 0.125, 0.3717, 0.125], ["In", "32h", 0.0911, 0, 0.9464], ["In", "32h", 0.1242, 0.2507, 0.488], ["S", "32h", -0.0011, 0.0895, 0.9997], ["S", "32h", 0.006, 0.0016, 0.1565], ["S", "32h", 0.0014, 0.0888, 0.5], ["S", "32h", 0.0182, -0.0014, 0.6628]], "relaxed_in": "r²SCAN+rVV10", "starting_structure": "a measured one from the Crystallography Open Database"}, "values": {"band_gap_eV": 3.22, "gap_type": "indirect", "valence_top_at": "near k = (0, 0, 0.67)", "conduction_bottom_at": "Γ", "least_direct_gap_eV": 3.25, "least_direct_gap_at": "Γ", "band_gap_with_spin_orbit_eV": 3.21}, "ground_state": {"method": "r²SCAN+rVV10", "program": "dft", "energy_above_hull_meV_per_atom": 0, "band_gap_eV": 2.64, "magnetic_order": "none"}, "notes_on_the_results": {"notes": ["At their nearest, the two edges' k-points lie 0.20 Å⁻¹ apart.", "The gap with spin–orbit coupling is HSE06's, less the 0.01 eV that the coupling takes from the gap in r²SCAN on this structure."]}, "run_times": {"this_property": ["HSE06 single point with band energies (56 atoms, 4 k-points, bands at 4 k-points): 1.8 min on 32 vCPUs (AMD EPYC).", "r²SCAN single point, 2 runs (56 atoms): 15 s (2×2×2 k-mesh) and 24 s (3×3×3 k-mesh) on 16 vCPUs (AMD EPYC).", "r²SCAN single point with band energies, 2 runs (56 atoms, 2×2×2 k-mesh): 33 s (bands at 11 k-points) and 68 s (bands at 36 k-points) on 16 vCPUs (AMD EPYC).", "r²SCAN+SOC single point with band energies (56 atoms, 2×2×2 k-mesh, with a search for the band edges over many further k-points): 1.9 min on 16 vCPUs (AMD EPYC).", "Together these used 2.1 vCPU-hours.", "Of these, the runs added for a study of the band edges with spin–orbit coupling (methods run: r²SCAN, r²SCAN+SOC) used 68 vCPU-minutes.", "A calculation may also rest on runs that weren't added for it."]}}